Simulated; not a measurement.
{"formula": "La2Cu4Ga3Si", "space_group": "P-4m2", "property": "electric field gradients and quadrupole couplings", "method": {"name": "r²SCAN", "program": "dft", "known_error": "In our tests on 74 crystals, 83 quadrupole couplings of various elements lay typically 10% from the measured ones, and within 25% four times in five, though small ones can be far off."}, "caution": "Some of these results are doubtful; see the notes after them.", "values": {"sites": null}, "structure": {"cell": {"a": 4.249, "c": 9.973}, "sites": [["La", "2g", 0, 0.5, 0.2504], ["Cu", "1a", 0, 0, 0], ["Cu", "1b", 0.5, 0.5, 0], ["Cu", "2g", 0, 0.5, 0.6232], ["Ga", "1c", 0.5, 0.5, 0.5], ["Ga", "2g", 0, 0.5, 0.8739], ["Si", "1d", 0, 0, 0.5]], "relaxed_in": "r²SCAN", "starting_structure": "a calculated one from the Alexandria database"}, "ground_state": {"method": "r²SCAN", "program": "dft", "energy_above_hull_meV_per_atom": 50, "magnetic_order": "none"}, "notes_on_the_results": {"notes": ["The gradients are for atoms at rest. Vzz is the tensor's principal value of largest size, in 10²¹ V/m², and η its asymmetry. C_Q is the size of eQVzz/h, for ⁶³Cu, which has spin 3/2 and Q = −220 mb (Stone, IAEA, INDC(NDS)-0833, 2021). A site's number counts its element's sites in the structure's order. None is given as a value, since a gradient at Cu didn't settle.", "At Cu1, Vzz = −0.43 along c and η = 0, so ⁶³Cu has C_Q = 2.30 MHz and its NQR line at 1.15 MHz. A coarser mesh of k-points changes it by 6%.", "The gradient at Cu2 didn't settle, since its Vzz of about −0.20 changes by 0.06 on a coarser mesh of k-points.", "At Cu3, Vzz = +0.59 along c (towards a neighbouring Ga) and η = 0.58, so ⁶³Cu has C_Q = 3.15 MHz and its NQR line at 1.66 MHz.", "By Löwdin's projections, Cu1's d orbitals hold 9.69 electrons, and dxy + dx²−y² − (dxz + dyz)/2 − dz² is +0.01, with z along the axis of Vzz; Cu3's d orbitals hold 9.66 electrons, and dxy + dx²−y² − (dxz + dyz)/2 − dz² is −0.02, with z along the axis of Vzz. These counts move charge from anions to cations, so they compare only between sites with like neighbours, and to about 0.03 electron. A positive imbalance makes Vzz more positive, but uneven p orbitals, which aren't counted, often outweigh it.", "Vzz at other sites: La +4.71, Ga1 −7.95, Ga2 +1.63, Si −3.91.", "At another element's site that isn't called unsure, a coarser mesh of k-points may change the gradient by up to a quarter, or by 0.04 × 10²¹ V/m² where it is small."]}, "run_times": {"this_property": ["r²SCAN single point with electric field gradients (10 atoms, 2,250 k-points): 42 s on 16 vCPUs (AMD EPYC).", "r²SCAN single point with electric field gradients (10 atoms, 1,024 k-points): 53 s on 4 vCPUs (AMD EPYC).", "r²SCAN single point (10 atoms, 486 k-points): 37 s on 4 vCPUs (AMD EPYC).", "Together these used 17 vCPU-minutes."]}}